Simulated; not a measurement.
{"formula": "Sc5Rh4Zn", "space_group": "P4/mmm", "property": "relaxed structure and formation energy", "method": {"name": "r²SCAN", "program": "dft", "known_error": "On alloys and other crystals with few anions or none in our tests, it missed measured formation enthalpies by 0.05 eV per atom and volumes by 1.5% on average. Its competing phases and elements may have used one too. Put on one zero, their energies agreed within 0.13 meV per atom in nine of ten, but about one magnetic run in fifty ended in another state."}, "notes": ["A learned potential took the relaxation's first steps, and DFT finished it. No distortion of lower symmetry was looked for, except any that an order of spins or orbitals brings, so the crystal may be unstable against one.", "The hull is built from a list of measured and predicted phases of these elements, in the same method. Most of those were relaxed by a learned potential and then loosely by DFT, which in a few left the potential's cell as it was.", "In our tests the cohesive energies of 22 transition metals missed by 0.4 eV per atom on average, and a compound carries its elements' errors in proportion.", "The states at the Fermi level are averaged over about 0.1 eV.", "A label such as Sc1 counts that element's sites, in the structure's order.", "The formation energy is relative to hcp Sc (ferromagnetic in r²SCAN, unlike the real metal; the moments lower that metal by about 40 meV per Sc atom), fcc Rh and hcp Zn.", "Our list of phases has no other structure of this formula, so none was compared."], "structure": {"cell": {"a": 3.209, "c": 16.435}, "sites": [["Sc", "1a", 0, 0, 0], ["Sc", "2g", 0, 0, 0.1963], ["Sc", "2g", 0, 0, 0.3928], ["Rh", "2h", 0.5, 0.5, 0.0982], ["Rh", "2h", 0.5, 0.5, 0.2958], ["Zn", "1d", 0.5, 0.5, 0.5]], "relaxed_in": "r²SCAN", "before_relaxation": {"source": "a calculated one from the Open Quantum Materials Database", "space_group": "P4/mmm", "cell": {"a": 3.23, "c": 16.509}, "sites": [["Sc", "1a", 0, 0, 0], ["Sc", "2g", 0, 0, 0.1964], ["Sc", "2g", 0, 0, 0.3926], ["Rh", "2h", 0.5, 0.5, 0.0983], ["Rh", "2h", 0.5, 0.5, 0.2959], ["Zn", "1d", 0.5, 0.5, 0.5]]}}, "values": {"formation_energy_eV_per_atom": -0.94, "energy_above_hull_meV_per_atom": 1, "cohesive_energy_eV_per_atom": 5.28, "band_gap_eV": 0.0, "states_at_fermi_level_per_eV_per_atom": 0.34, "unenhanced_sommerfeld_coefficient_mJ_per_K2_per_mol_of_atoms": 0.79, "density_g_per_cm3": 6.89, "volume_Å3_per_atom": 16.92, "magnetic_order": "none", "dimensions_of_bonding": 3, "is_polar": false, "nearest_neighbours_Å": {"Sc–Rh": 2.77, "Sc–Zn": 2.87}, "neighbours": {"Sc1": "8 Rh at 2.78 Å and 6 Sc (4 at 3.21 and 2 at 3.23 Å)", "Sc2": "8 Rh (4 at 2.78 and 4 at 2.80 Å) and 6 Sc (4 at 3.21 and 2 at 3.23 Å)", "Sc3": "4 Rh at 2.77 Å, 4 Zn at 2.87 Å and 6 Sc (4 at 3.21, 1 at 3.23 and 1 at 3.52 Å)", "Rh1": "8 Sc at 2.78 Å and 6 Rh (4 at 3.21, 1 at 3.23 and 1 at 3.25 Å)", "Rh2": "8 Sc (4 at 2.77 and 4 at 2.80 Å) and 5 Rh (4 at 3.21 and 1 at 3.25 Å)", "Zn": "8 Sc at 2.87 Å and 4 Zn at 3.21 Å"}, "shortest_distances_of_other_pairs_Å": {"Rh–Zn": 3.36}, "lowest_mixture_of_other_formulas": [{"formula": "ScRh", "space_group": "Pm-3m", "share_of_atoms": 0.8, "formation_energy_eV_per_atom": -1.075, "structure_is_from": "the Materials Project"}, {"formula": "ScZn", "space_group": "Pm-3m", "share_of_atoms": 0.2, "formation_energy_eV_per_atom": -0.407, "structure_is_from": "the Materials Project"}], "energy_above_that_mixture_meV_per_atom": 1}, "notes_on_the_results": {"notes": ["The relaxed crystal is itself among the listed phases, one from OQMD.", "No lower state came from starting with parallel spins."]}, "run_times": {"relaxation_and_ground_state": ["The learned potential PET-MAD, first guess at the structure, which DFT may not use (10 atoms): 10 s on 4 vCPUs (AMD EPYC).", "r²SCAN single point, 5 runs (10 atoms): from 12 s (256 k-points, light settings) to 22 s (256 k-points, spin-polarised, light settings) on 4 vCPUs (AMD EPYC), summing to 90 s.", "r²SCAN relaxation, 2 runs (10 atoms): 11 s (256 k-points, 6 steps) and 11 s (484 k-points, 4 steps) on 16 vCPUs (AMD EPYC).", "r²SCAN single point with band energies (10 atoms, 288 k-points, bands at 145 k-points): 11 s on 16 vCPUs (AMD EPYC).", "Together these used 15 vCPU-minutes."]}}